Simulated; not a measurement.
{"formula": "Ta2W4Mo", "space_group": "R-3m", "property": "relaxed structure and formation energy", "method": {"name": "r²SCAN", "program": "dft", "known_error": "On alloys and other crystals with few anions or none in our tests, it missed measured formation enthalpies by 0.05 eV per atom and volumes by 1.5% on average. Its competing phases and elements may have used any of our builds. Put on one zero, their energies agreed within 0.13 meV per atom in nine of ten, but about one magnetic run in fifty ended in another state."}, "notes": ["A learned potential took the relaxation's first steps, and DFT finished it. No distortion of lower symmetry was looked for, except any that an order of spins or orbitals brings, so the crystal may be unstable against one.", "The values with spin–orbit coupling rest on a further run, with no atom moved. All the others leave it out.", "The hull is built from a list of measured and predicted phases of these elements, in the same method. Most of those were relaxed by a learned potential and then loosely by DFT, which in a few left the potential's cell as it was.", "In our tests the cohesive energies of 22 transition metals missed by 0.4 eV per atom on average, and a compound carries its elements' errors in proportion.", "The states at the Fermi level are averaged over about 0.1 eV.", "A label such as W1 counts that element's sites, in the structure's order.", "The formation energy is relative to bcc Ta, bcc W and bcc Mo.", "Our list of phases has no other structure of this formula, so none was compared."], "values": {"formation_energy_eV_per_atom": -0.126, "energy_above_hull_meV_per_atom": 0, "cohesive_energy_eV_per_atom": 7.76, "band_gap_eV": 0.0, "states_at_fermi_level_per_eV_per_atom": 0.37, "unenhanced_sommerfeld_coefficient_mJ_per_K2_per_mol_of_atoms": 0.87, "density_g_per_cm3": 17.29, "volume_Å3_per_atom": 16.37, "magnetic_order": "none", "formation_energy_with_spin_orbit_eV_per_atom": -0.126, "band_gap_with_spin_orbit_eV": 0.0, "states_at_fermi_level_with_spin_orbit_per_eV_per_atom": 0.36, "dimensions_of_bonding": 3, "is_polar": false, "nearest_neighbours_Å": {"W–W": 2.68, "Ta–Mo": 2.76}, "neighbours": {"Ta": "3 Mo at 2.76 Å, 8 W (5 at 2.79 to 2.84 and 3 at 3.19 Å) and 3 Ta at 3.18 Å", "W1": "9 W (3 at 2.74, 3 at 2.78 and 3 at 3.18 Å), 1 Mo at 2.76 Å and 4 Ta (1 at 2.84 and 3 at 3.19 Å)", "W2": "7 W (1 at 2.68, 3 at 2.74 and 3 at 3.18 Å), 4 Ta (3 at 2.79 and 1 at 2.83 Å) and 3 Mo at 3.23 Å", "Mo": "6 Ta at 2.76 Å and 8 W (2 at 2.76 and 6 at 3.23 Å)"}, "lowest_mixture_of_other_formulas": [{"formula": "TaW5", "space_group": "Cmmm", "share_of_atoms": 0.381, "formation_energy_eV_per_atom": -0.076, "structure_is_from": "Alexandria"}, {"formula": "Ta3W2Mo3", "space_group": "Immm", "share_of_atoms": 0.381, "formation_energy_eV_per_atom": -0.181, "structure_is_by_analogy": true}, {"formula": "TaW2", "space_group": "I4/mmm", "share_of_atoms": 0.238, "formation_energy_eV_per_atom": -0.119, "structure_is_from": "OQMD"}], "energy_above_that_mixture_meV_per_atom": 0}, "structure": {"cell": {"a": 4.506, "c": 19.544}, "sites": [["Ta", "6c", 0, 0, 0.2864], ["W", "6c", 0, 0, 0.1413], ["W", "6c", 0, 0, 0.4314], ["Mo", "3a", 0, 0, 0]], "relaxed_in": "r²SCAN", "before_relaxation": {"source": "a calculated one from the Alexandria database", "space_group": "R-3m", "cell": {"a": 4.53, "c": 19.593}, "sites": [["Ta", "6c", 0, 0, 0.2862], ["W", "6c", 0, 0, 0.1414], ["W", "6c", 0, 0, 0.4311], ["Mo", "3a", 0, 0, 0]]}}, "notes_on_the_results": {"notes": ["The relaxed crystal is itself among the listed phases, one from Alexandria.", "No lower state came from starting with parallel spins."]}, "run_times": {"relaxation_and_ground_state": ["The learned potential PET-MAD, first guess at the structure, which DFT may not use (7 atoms): 9 s on 4 vCPUs (Intel Xeon).", "r²SCAN single point, 5 runs (7 atoms): from 8 s (108 k-points, spin-polarised) to 15 s (864 k-points) on 4 vCPUs (AMD EPYC), summing to 54 s.", "r²SCAN relaxation (7 atoms, 320 k-points, 6 steps): 13 s on 4 vCPUs (AMD EPYC).", "r²SCAN relaxation (7 atoms, 864 k-points, 5 steps): 11 s on 16 vCPUs (AMD EPYC).", "r²SCAN single point with band energies (7 atoms, 392 k-points, bands at 213 k-points): 18 s on 4 vCPUs (AMD EPYC).", "r²SCAN single point with density of states (7 atoms, 196 k-points, 1,568-point k-mesh for the density of states): 10 s on 4 vCPUs (AMD EPYC).", "r²SCAN+SOC single point with density of states (7 atoms, 196 k-points, 1,568-point k-mesh for the density of states): 17 s on 16 vCPUs (AMD EPYC).", "Together these used 14 vCPU-minutes."]}}